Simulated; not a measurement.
{"formula": "Sr3Mn2VO9", "space_group": "P2/c", "property": "magnetic ground state among collinear orders", "method": {"name": "r²SCAN+U (U = 1.7 eV on Mn and 1 eV on V)", "program": "dft", "known_error": "On oxides and halides with a U in our tests, it told rightly whether a magnet has a net moment or is an antiferromagnet in 158 of 184, missed measured ordered moments by 0.3 μB on average, and gave an order to 10 of 11 that really have none. Its competing phases and elements may have used any of our builds. Put on one zero, their energies agreed within 0.13 meV per atom in nine of ten, but about one magnetic run in fifty ended in another state."}, "notes": ["The moments are spins alone, and a site's is that within a sphere whose radius is about 0.4 of its atom's shortest bond.", "A label such as O1 counts that element's sites, in the structure's order.", "In our tests on oxides, the gap in r²SCAN with a U missed measured ones by 0.5 eV on average, and was about as often too wide as too narrow."], "caution": "Some of these results are doubtful; see the notes after them.", "structure": {"cell": {"a": 6.665, "b": 5.476, "c": 9.388, "beta": 90.66}, "sites": [["Sr", "2e", 0, 0.2453, 0.25], ["Sr", "4g", 0.3286, 0.2424, 0.5837], ["Mn", "4g", 0.1628, 0.2493, 0.9175], ["V", "2f", 0.5, 0.2589, 0.25], ["O", "2a", 0, 0, 0], ["O", "2c", 0, 0.5, 0], ["O", "2e", 0, 0.7367, 0.25], ["O", "4g", 0.3348, 0.0161, 0.8321], ["O", "4g", 0.3363, 0.2444, 0.087], ["O", "4g", 0.3413, 0.4741, 0.3326]], "relaxed_in": "r²SCAN+U (U = 1.7 eV on Mn and 1 eV on V)", "starting_structure": "a calculated one from the Alexandria database"}, "values": {"magnetic_order": "antiferromagnetic", "kind_of_order_is_decided_in_this_method": true, "net_moment_μB_per_formula_unit": 0.0, "site_moments_μB": {"Mn": [2.98, -2.98], "O1": [0.05, -0.05]}, "list_of_orders_from_another_structure_or_filling": [{"order": "parallel spins", "energy_meV_per_magnetic_atom": 0}, {"order": "spins opposed in none of the Mn–Mn pairs at 3.82 Å, none at 5.43 Å and all at 5.46 Å", "energy_meV_per_magnetic_atom": 37}, {"order": "spins opposed in 1/3 of the Mn–Mn pairs at 3.82 Å, 2/3 at 5.43 Å and 2/3 at 5.46 Å", "energy_meV_per_magnetic_atom": 40}, {"order": "the ground state's order (spins opposed in 1/3 of the Mn–Mn pairs at 3.82 Å, 2/3 at 5.43 Å and 1/3 at 5.46 Å)", "energy_meV_per_magnetic_atom": 43}, {"order": "spins opposed in all of the Mn–Mn pairs at 3.82 Å, none at 5.43 Å and none at 5.46 Å", "energy_meV_per_magnetic_atom": 232}]}, "ground_state": {"method": "r²SCAN+U", "program": "dft", "energy_above_hull_meV_per_atom": 48}, "notes_on_the_results": {"notes": ["By their coarse meshes of k-points, the list's energies can be several meV off.", "The runs in the list of orders had another structure, spin state or filling of the orbitals than the ground state, so their energies don't measure the coupling of its spins.", "The crystal's relaxation began in space group P-3m1 with 15 atoms in the primitive cell, and didn't keep that symmetry.", "Spins are parallel out to 3.80 Å, and opposed in half of the Mn–Mn pairs at 3.83 Å and in half at 5.43 Å. The spins form (010) layers 2.7 Å apart, two up and two down. The pairs that O bridges at over 140° are Mn–O–Mn at 3.80 Å (175°), all parallel; and Mn–O–Mn at 3.83 Å (180°), half opposed.", "This is the lowest state found from 11 collinear starts. The list's distances and energies, per Mn, are from rougher runs with fewer k-points, on the structure to which parallel spins first relaxed. With the two compared states relaxed and with the full k-points, this state lies 6.0 meV per Mn below parallel spins. The list leaves out further states, from +78 up.", "This order ends lower than in the list, after a relaxation that shifts atoms by up to 0.12 Å.", "Parallel spins gain 29 meV per Mn by a distortion that changes the crystal's symmetry, to which an opposed order led, and the comparison allows for that."]}}